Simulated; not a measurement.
{"property": "binding of a point defect to a dislocation", "host": "AlP", "host_structure": "zinc-blende", "dislocation": "30° Shockley partial", "burgers_vector": "1/6⟨112⟩, 2.24 Å long", "line": "⟨110⟩", "glide_plane": "{111}", "core": "P core", "form": "glide set, with its core atoms paired along the line", "defect": "interstitial Ni", "series": ["Interstitials at the 30° Shockley partial (P core) in AlP, by defect", "Interstitial Ni at the dislocations of AlP, by dislocation"], "definition": "The defect's energy in the perfect crystal less that at its best place found at the core, each over the same cell without it, so that a positive value means attraction. The defect is defined by the atoms added and removed, and may take any shape. The main value has the Fermi level at the middle of each method's own gap, and on each side the charge that HSE06 makes stable there, among those found. The cores' own bands keep their filling.", "cell": "A periodic cell of 576 atoms, 15.5 Å long along the line, has two straight dislocations of opposite sign, joined by a ribbon of intrinsic stacking fault. Each lies 19 Å from the nearest other, and the cell was strained to cancel its mean stress, except along the line. The two cores are chemically unlike, and can carry opposite charges, which shifts each one's electrostatic potential. One dislocation takes the defect.", "method": "Plane-wave PAW DFT in our DFT code, at 0 K, with no vibrations or spin–orbit coupling. Every run has a cutoff of 330 eV (the middle of its fade, and below the program's default for many elements) and Gaussian smearing of 0.01 eV. r²SCAN relaxed the structures, at its own lattice. The values in HSE06 and a dielectric-dependent r²SCAN hybrid (13.6% exact exchange, which is 1/ε∞ in r²SCAN) are single points on those. Each supercell's energy follows our DFT code's search for lower electronic states, magnetic ones included. The reference is a perfect supercell of 576 atoms with the same length along the line. Forces are under 0.02 eV/Å, at the k-point (¼, ¼, ¼). Charged cells have Kumagai and Oba's correction, with r²SCAN's static permittivity (a mean of 9.5), and the two cells are aligned by the potential at the atoms farthest from the cores. A charge counts only where our own test finds its carriers bound to the defect, and not spread through the cell or along a core. A carrier that only a hybrid's own relaxation would trap is missed.", "search": "At the core the learned potential PET-OMat made 96 relaxations, from unlike hollows and other places and from random leaps. At each charge of the main search another learned potential relaxed 76 starts. In 160 more in all, the interstitial had changed places with a near atom. DFT relaxed 30 structures: the lowest of those, and at other charges its own lowest, and some for their likeness to the crystal's best. The perfect crystal was searched likewise, with 8 in DFT.", "known_errors": "This kind of calculation missed its small check against measurements. In Si, r²SCAN binds neutral O 44% and neutral B 90% more strongly than measured, and neutral Au 53% more weakly, though measurements average over sites. A weaker check of sites, mostly against images of nitride alloys, passed with 9 of 10: in eight cases in GaN, AlN and diamond (four from one experiment) r²SCAN puts the solute on the observed side of the core, as its size alone would, and in GaN it picks the dislocation that gathers more Al, but not the one that gathers more Mg. Binding energies in other hosts, and the charge levels, are unchecked. In 15 repeats, a cell with 1.8 times the atoms changed r²SCAN's binding by 0.025 eV (3%) on average, and by up to 0.08 eV (20%) for a charged dopant in GaAs. In 5, a longer line changed it by 0.016 eV (1%) on average. In 29 random cases, two searches from different seeds, one twice as wide and neither with exchanges of atoms, gave main values within 0.05 eV in 25. For a vacancy and an interstitial in SiC they differed by 0.6 and 0.7 eV (19 and 66%). In 6 cases the energy at some charge differed by over 0.1 eV, so the other charges and the levels are less sure. On 67 bindings in 14 semiconductors, r²SCAN in VASP differed by 0.024 eV (2%) on average, and at most by 0.18 eV (43%), for Cu in InP. That leaves out five in which VASP ended in another spin state, and those in which it gave no value. In 58 tests of r²SCAN, PBEsol and RPBE on small cells, these settings gave forces within 0.5% of those at 600 eV with the default cores.", "doubts": ["A charged defect's binding here includes the electrostatic potential of a charged line, which depends on the distance to the other core, and in a real crystal on its screening.", "Some of these results are doubtful; see the notes after them."], "charge": {"at_the_core": -1, "in_the_perfect_crystal": 0}, "binding_energy_eV": {"r²SCAN": 0.43, "HSE06": 0.29, "dielectric-dependent r²SCAN hybrid": 0.5}, "agreement": "All find attraction. They span 0.21 eV, or 52% of their mean size.", "by_charge": {"+2": {"r²SCAN at the core": "changes the other dislocation's bonds, probably by passing carriers to it", "r²SCAN in the perfect crystal": "4 P + 6 Al at 2.30–2.87 Å, 2.0 μB, and metastable, as freeing carriers to a band gains 0.14 eV"}, "+1": {"r²SCAN at the core": "changes the other dislocation's bonds, probably by passing carriers to it", "r²SCAN in the perfect crystal": "4 P + 6 Al at 2.35–2.84 Å, 1.0 μB"}, "0": {"r²SCAN at the core": "4 P + 4 Al at 2.18–2.69 Å, 0.0 μB", "r²SCAN in the perfect crystal": "4 P + 6 Al at 2.38–2.75 Å, 0.0 μB", "binding_eV": {"r²SCAN": 0.47, "HSE06": 0.26}}, "−1": {"r²SCAN at the core": "4 P + 4 Al at 2.27–2.74 Å, 1.0 μB", "r²SCAN in the perfect crystal": "not calculated"}, "−2": {"r²SCAN at the core": "3 P + 4 Al at 2.19–2.66 Å, 0.0 μB, but not stable while the clean core is neutral, so the core itself may hold these carriers", "r²SCAN in the perfect crystal": "not calculated"}}, "charge_levels": {"about": "Transitions between the charges that count, in eV above the perfect crystal's valence edge, so with no shallow, hydrogen-like ones. HSE06 has only the charges that r²SCAN makes stable, or nearly so, in or near its gap, at the core or in the crystal. The core's are given only within the window in which the clean core stays neutral, as judged by the clean array's bands and by opening a bond to trap two carriers.", "r²SCAN": {"crystal's_gap": 1.92, "in_the_perfect_crystal": {"+1/0": 0.45}, "window": [1.04, 1.38], "at_the_core": "none found", "binding_eV_with_the_Fermi_level_at_the_window's_ends": [0.51, 0.85]}, "HSE06": {"crystal's_gap": 2.28, "in_the_perfect_crystal": {"+1/0": 1.11}, "window": [1.08, 1.72], "at_the_core": "none found", "binding_eV_with_the_Fermi_level_at_the_window's_ends": [0.23, 0.87]}}, "by_place": {"about": "r²SCAN's binding at each unlike place that it relaxed, with the charge 0 there and in the perfect crystal. It leaves out 2 where the defect didn't hold that charge or the other dislocation changed, which may be lower.", "columns": ["x from the core's middle (Å)", "y", "the clean site's volume (% over the crystal's)", "nearest atoms", "binding (eV)"], "rows": [[0.8, -1.6, -1.2, "4 P + 4 Al at 2.18–2.69 Å", 0.47], [-0.3, 1.4, 3.7, "3 P + 3 Al at 2.20–2.48 Å", 0.44], [-0.2, 1.3, 3.4, "3 P + 3 Al at 2.18–2.47 Å", 0.42], [-4.4, -0.5, 1.2, "3 P + 3 Al at 2.20–2.52 Å", 0.18], [2.6, 2.2, 2.2, "3 P + 4 Al at 2.27–2.71 Å", 0.12], [2.0, -4.5, -1.0, "4 P + 5 Al at 2.29–2.80 Å", 0.06], [-1.4, -4.6, -2.0, "4 P + 6 Al at 2.36–2.83 Å", 0.06]]}, "structures_in_r²SCAN": {"about": "Of the main states. Atoms are given in Å from the guest, with z along the line, and at the core y normal to {111}. The crystal's nearest neighbours are 2.37 Å apart. An interstitial's clean site is the six nearest atoms of the clean cell. A Löwdin charge depends on its basis, and suits only a comparison of the two places.", "clean_core": {"period_ang": 7.75, "in_7.75_ang_of_line": {"rings_of_3_4_5_or_7_atoms": {"5": 3}, "atoms_without_their_four_usual_neighbours": {"P bonded to 3 Al and 1 P": 2}}, "shortest_and_longest_bonds_ang": {"Al–P": [2.32, 2.46], "P–P": [2.28, 2.28]}, "least_and_greatest_bond_angle_deg": [90, 125]}, "at_the_core": {"ang_from_the_core's_middle": 1.7, "side": "the extra half-plane's (compressed)", "clean_site's_Voronoi_volume_percent_over_the_crystal's": -1.2, "electron's_potential_energy_at_the_clean_site_over_the_far_atoms'_eV": -0.41, "nearest_atoms": "4 P + 4 Al at 2.27–2.74 Å", "host_atoms_that_moved_over_0.3_bonds": 1, "Lowdin_charge_e": 0.63, "moment_added_to_the_cell_muB": 1.0, "guest's_Hirshfeld_moment_muB": 0.46, "charge_correction_eV": 0.08, "atoms": ["Ni 0.00 0.00 0.00", "P -0.94 0.81 -1.89", "P -0.96 0.81 1.90", "P 0.13 -2.31 -0.14", "P 2.20 0.97 -0.54", "Al 1.08 1.78 1.42", "Al -1.02 -1.50 1.85", "Al -1.00 -1.49 -2.07", "Al 2.32 -1.42 -0.36", "Al 1.06 1.78 -2.52", "Al -3.01 1.78 -1.67", "Al -3.02 1.78 2.16", "P 2.17 0.96 3.41"]}, "in_the_perfect_crystal": {"nearest_atoms": "4 P + 6 Al at 2.38–2.75 Å", "host_atoms_that_moved_over_0.3_bonds": 0, "Lowdin_charge_e": 0.54, "moment_added_to_the_cell_muB": 0.0, "relaxation_volume_from_the_cell's_pressure_ang3": -1.0, "atoms": ["Ni 0.00 0.00 0.00", "P -1.13 0.78 -1.94", "P 2.25 0.78 0.01", "P -1.12 0.78 1.95", "P 0.00 -2.40 0.01", "Al 1.12 1.57 -1.93", "Al -2.24 1.57 0.00", "Al 1.12 1.57 1.94", "Al -1.12 -1.60 -1.93", "Al 2.24 -1.60 0.00", "Al -1.12 -1.60 1.94"]}}, "notes_on_the_results": {"doubts": ["In r²SCAN the clean cell would itself take up charge at that Fermi level, so the neutral line isn't the true reference there."]}, "run_times": ["r²SCAN relaxation of the host alone in the dipole's cell, with a search for lower electronic states, in our DFT code (576 atoms): 26 s on one H100.", "a search of a defect's sites and shapes, with the learned potential PET-OMat, 2 runs (576 atoms): 243 to 426 s each on 16 vCPUs (AMD EPYC 9755).", "r²SCAN relaxation of the defect in the dipole's cell, with a search for lower electronic states, in our DFT code, 30 runs (577 atoms): 46 to 132 s each on one H100.", "relaxations with a learned potential, and not DFT, 14 runs (577 atoms): 4 to 17 s each on one shared H100.", "r²SCAN relaxation of the host after the guest has left, in the dipole's cell, with a search for lower electronic states, in our DFT code, 3 runs (576 atoms): 33 to 38 s each on one H100.", "HSE06 single point of the defect in the dipole's cell, with a search for lower electronic states, in our DFT code, 4 runs (577 atoms): 63 to 263 s each on one H100.", "HSE06 single point of the host alone in the dipole's cell, with a search for lower electronic states, in our DFT code (576 atoms): 45 s on one H100.", "r²SCAN relaxation of carriers that the clean core traps, in the dipole's cell, with a search for lower electronic states, in our DFT code, 2 runs (576 atoms): 28 to 35 s each on one H100.", "HSE06 single point of carriers that the clean core traps, in the dipole's cell, with a search for lower electronic states, in our DFT code (576 atoms): 48 s on one H100.", "dielectric-dependent r²SCAN hybrid single point of the defect in the dipole's cell, with a search for lower electronic states, in our DFT code (577 atoms): 104 s on one H100.", "dielectric-dependent r²SCAN hybrid single point of the host alone in the dipole's cell, with a search for lower electronic states, in our DFT code (576 atoms): 65 s on one H100.", "r²SCAN relaxation of the host alone in the perfect supercell, with a search for lower electronic states, in our DFT code (576 atoms): 24 s on one H100.", "r²SCAN relaxation of the defect in the perfect supercell, with a search for lower electronic states, in our DFT code, 8 runs (577 atoms): 37 to 111 s each on one H100.", "HSE06 single point of the defect in the perfect supercell, with a search for lower electronic states, in our DFT code, 3 runs (577 atoms): 64 to 316 s each on one H100.", "HSE06 single point of the host alone in the perfect supercell, with a search for lower electronic states, in our DFT code (576 atoms): 44 s on one H100.", "dielectric-dependent r²SCAN hybrid single point of the defect in the perfect supercell, with a search for lower electronic states, in our DFT code (577 atoms): 83 s on one H100.", "dielectric-dependent r²SCAN hybrid single point of the host alone in the perfect supercell, with a search for lower electronic states, in our DFT code (576 atoms): 68 s on one H100."]}